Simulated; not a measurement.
{"formula": "Sc5In", "space_group": "Cmmm", "property": "orbital make-up of the electronic states", "method": {"name": "r²SCAN, with Löwdin's projections of the states", "program": "our DFT code", "known_error": "In our tests on 61 crystals, our DFT code and VASP agreed within 0.05 eV on a centre and 1 point on a share nine times in ten, but another choice of orbitals often changes a share by 10 to 60% of itself, and typically moves a centre by 0.1 eV, or by 0.3 for an early metal's d and 0.7 for a metal's p."}, "notes": ["Our DFT code projects the states on free atoms' orbitals, made orthogonal by Löwdin's method, and our own script averages over energy, so counts and shares are approximate.", "A shell's centre is the mean energy of the middle 80% of its filled states, over all its element's atoms, and its marks are the means around their 10% and 90% points. Its count includes its share of the bonds, so a formally empty shell has one too.", "Energies are from the Fermi level, and states are counted down to −17 eV. A shell may have gaps between its marks, so its centre is a mean and needn't be a level. Weight in a distant band can pull a mark far out, and the centre too.", "Densities of states are of both spins, and are converged to about 5%, except beside narrow peaks and in dips. Those at the Fermi level are averaged over about 0.1 eV, so beside a steep edge they take in its tail.", "The rest of the states lies in shells that aren't named, such as most elements' outer s, or in no orbital, as between the atoms. Most metals' empty p shells aren't projected on, so their neighbours' counts and shares take in part of that weight.", "The d shell of Sc is wide enough to take in part of the neighbours' states, so its weight in the filled states and at the Fermi level can be too high.", "These states are calculated without spin–orbit coupling, which would split In 5p."], "caution": "The crystal's structure or ground state is in some doubt; see the notes after the results.", "structure": {"cell": {"a": 4.555, "b": 14.014, "c": 4.485}, "sites": [["Sc", "2a", 0, 0, 0], ["Sc", "4i", 0, 0.3324, 0], ["Sc", "4j", 0, 0.161, 0.5], ["In", "2c", 0.5, 0, 0.5]], "relaxed_in": "r²SCAN", "starting_structure": "a calculated one from the Alexandria database"}, "values": {"filled_shells": {"Sc 3d": {"electrons_per_atom": 1.8, "centre_eV": -1.01, "lower_mark_eV": -2.6, "upper_mark_eV": -0.3}, "In 5s": {"electrons_per_atom": 1.3, "centre_eV": -5.84, "lower_mark_eV": -6.8, "upper_mark_eV": -3.3}, "In 5p": {"electrons_per_atom": 2.9, "centre_eV": -1.93, "lower_mark_eV": -3.6, "upper_mark_eV": -0.7}}, "states_at_the_fermi_level_per_eV_per_atom": 0.56, "mean_states_per_eV_per_atom_in_ranges_from_the_fermi_level": {"−1.5 to 0 eV": 1.07, "−0.3 to 0 eV": 0.64, "0 to 0.3 eV": 1.1, "0 to 1.5 eV": 1.4}, "shares_at_the_fermi_level_percent": {"Sc 3d": 87, "In 5p": 4, "the rest": 9}, "states_at_the_fermi_level_per_eV_per_atom_of_its_element": {"Sc 3d": 0.59, "In 5s": 0.006, "In 5p": 0.14}}, "ground_state": {"method": "r²SCAN", "program": "our DFT code", "energy_above_hull_meV_per_atom": 43, "magnetic_order": "antiferromagnetic"}, "notes_on_the_results": {"notes": ["Within 1.5 eV of the Fermi level the density of states, per eV and atom and averaged over about 0.1 eV, is highest (1.85) at +1.25 eV. Within 1.5 eV of the Fermi level it is lowest (0.52) at −0.05 eV.", "The remaining notes are on the crystal's structure and ground state.", "DFT often gives a metal weak moments that the real one lacks, so this one's may not be real.", "In its magnetic order, a distortion shifts atoms by up to 0.03 Å, which is averaged out in the structure that is given."]}, "run_times": {"this_property": ["Our DFT code, r²SCAN single point with density of states (12 atoms, 256 k-points, 1,800-point k-mesh for the density of states, spin-polarised): 1.9 min on 16 vCPUs (AMD EPYC)."]}}